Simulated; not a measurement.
{"formula": "BaSrCa2Rh", "space_group": "P4/mmm", "property": "relaxed structure and formation energy", "method": {"name": "r²SCAN", "program": "dft", "known_error": "On alloys and other crystals with few anions or none in our tests, it missed measured formation enthalpies by 0.05 eV per atom and volumes by 1.5% on average. Its competing phases and elements may have used any of our builds. Put on one zero, their energies agreed within 0.13 meV per atom in nine of ten, but about one magnetic run in fifty ended in another state."}, "notes": ["A learned potential took the relaxation's first steps, and DFT finished it. No distortion of lower symmetry was looked for, except any that an order of spins or orbitals brings, so the crystal may be unstable against one.", "The hull is built from a list of measured and predicted phases of these elements, in the same method. Most of those were relaxed by a learned potential and then loosely by DFT, which in a few left the potential's cell as it was.", "In our tests the cohesive energies of 22 transition metals missed by 0.4 eV per atom on average, and a compound carries its elements' errors in proportion.", "The states at the Fermi level are averaged over about 0.1 eV.", "The formation energy is relative to bcc Ba, fcc Sr (ferromagnetic in r²SCAN, unlike the real metal; the moments lower that metal by about 8 meV per Sr atom), fcc Ca and fcc Rh.", "Our list of phases has no other structure of this formula, so none was compared."], "caution": "Some of these results are doubtful; see the notes after them.", "structure": {"cell": {"a": 5.757, "c": 6.009}, "sites": [["Ba", "1a", 0, 0, 0], ["Sr", "1c", 0.5, 0.5, 0], ["Ca", "2e", 0, 0.5, 0.5], ["Rh", "1b", 0, 0, 0.5]], "relaxed_in": "r²SCAN", "before_relaxation": {"source": "a calculated one from the Alexandria database", "space_group": "P4/mmm", "cell": {"a": 5.744, "c": 6.067}, "sites": [["Ba", "1a", 0, 0, 0], ["Sr", "1c", 0.5, 0.5, 0], ["Ca", "2e", 0, 0.5, 0.5], ["Rh", "1b", 0, 0, 0.5]]}}, "values": {"formation_energy_eV_per_atom": -0.157, "energy_above_hull_meV_per_atom": 78, "cohesive_energy_eV_per_atom": 2.85, "band_gap_eV": 0.0, "states_at_fermi_level_per_eV_per_atom": 0.66, "unenhanced_sommerfeld_coefficient_mJ_per_K2_per_mol_of_atoms": 1.56, "density_g_per_cm3": 3.4, "volume_Å3_per_atom": 39.82, "magnetic_order": "ferromagnetic", "kind_of_order_is_decided_in_this_method": false, "net_moment_μB_per_formula_unit": 0.46, "dimensions_of_bonding": 3, "is_polar": false, "nearest_neighbours_Å": {"Ca–Rh": 2.88, "Ba–Rh": 3.0, "Ba–Sr": 4.07}, "neighbours": {"Ba": "2 Rh at 3.00 Å (180° apart) and 4 Sr at 4.07 Å", "Sr": "4 Ba at 4.07 Å and 8 Ca at 4.16 Å [cuboctahedron]", "Ca": "2 Rh at 2.88 Å (180° apart), 4 Ca at 4.07 Å, 4 Ba at 4.16 Å and 4 Sr at 4.16 Å", "Rh": "4 Ca at 2.88 Å and 2 Ba at 3.00 Å"}, "lowest_mixture_of_other_formulas": [{"formula": "Ca3Rh", "space_group": "Pnma", "share_of_atoms": 0.533, "formation_energy_eV_per_atom": -0.305, "structure_is_by_analogy": true}, {"formula": "Ba6Rh", "space_group": "Pnma", "share_of_atoms": 0.233, "formation_energy_eV_per_atom": -0.163, "structure_is_from": "Alexandria"}, {"formula": "Sr6Rh", "space_group": "Pnma", "share_of_atoms": 0.233, "formation_energy_eV_per_atom": -0.149, "structure_is_from": "Alexandria"}], "energy_above_that_mixture_meV_per_atom": 78}, "notes_on_the_results": {"notes": ["The magnetic order is undecided, since no order with opposed spins was tried. DFT often gives a metal weak moments that the real one lacks, so this one's may not be real."]}, "run_times": {"relaxation_and_ground_state": ["The learned potential PET-MAD, first guess at the structure, which DFT may not use (5 atoms): 9 s on 4 vCPUs (AMD EPYC).", "r²SCAN single point, 4 runs (5 atoms): from 9 s (144 k-points, light settings) to 20 s (144 k-points, spin-polarised, light settings) on 4 vCPUs (Intel Xeon), summing to 63 s.", "r²SCAN relaxation, 2 runs (5 atoms, spin-polarised, 5 steps): 15 s (200 k-points) and 34 s (432 k-points) on 16 vCPUs (Intel Xeon).", "r²SCAN relaxation (5 atoms, 432 k-points, 5 steps): 29 s on 4 vCPUs (Intel Xeon).", "r²SCAN single point with band energies (5 atoms, 432 k-points, bands at 125 k-points, spin-polarised): 34 s on 16 vCPUs (Intel Xeon).", "Together these used 29 vCPU-minutes."]}}